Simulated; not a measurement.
{"film": "amorphous Al₃O₃N", "guest": "Bi", "charge": "+1", "method": "Plane-wave PAW DFT in our DFT code, at Γ, in fixed periodic cells with one added atom of the guest. Many starts were proposed by a learned potential, and r²SCAN found every structure here, with a cutoff of 330 eV, coarse grids and a held total spin. Energies are single points at those structures, with a free spin and the program's search for lower electronic states, in r²SCAN, r²SCAN+rVV10 and PBEsol at 570 eV, and in HSE06 and DD-PBE0 at 510 eV. (The cutoffs are smooth, and the program's warnings quote their upper ends, 10% higher.) Another method may prefer another site, spin or path than r²SCAN's. DD-PBE0 is PBE0 with 1/ε∞ of exact exchange, here 0.31. A full shell with a wide gap was tested for a magnetic state only in r²SCAN. There is no spin–orbit coupling, and no thermal or zero-point term. A cell's highest filled and lowest empty Kohn–Sham levels are given where they lie at the guest, shifted for its images, which can put them outside the gap.", "cells": "The film is modelled by 6 periodic cells, with no surface, which were chosen from 12 for a low energy and a wide gap. First the learned potential PET-MAD-S 1.6 quenched them from the melt at a median rate of about 60 K/ps, with springs to keep hot anions from pairing. r²SCAN, in an earlier build of our DFT code, then aged each by keeping whichever of over 100 local disturbances lowered it, and r²SCAN+rVV10 relaxed it to zero stress. This record uses 2 of them.", "check_against_measurements": "This film and charge haven't been checked. In the method's main check, which it missed, singly charged ions' barriers in SiO₂ and As₂Se₃ were about a quarter too low. Six looser comparisons were from 56% too low to 31% too high, and four disputed or doubtful measurements were missed by factors of 2 to 9.", "known_errors": "Cells' barriers scatter by a median 21% of their mean. A missed chain leaves a barrier too high, and a missed site too low. Searched twice as hard from another seed, 11 barriers under 2.8 eV moved by a mean of 7% (37% at worst). Higher ones are usually too high: 11 moved by a mean of 12% (39% at worst), mostly downwards. The RPA, at r²SCAN's structures, differed from 113 full shells' barriers by a mean of 4%, and VASP's r²SCAN from 14 barriers by 1%. In cells four times as large, 9 barriers at charge +1 moved by a mean of 1.4%, and 3 other saddles weren't found again. Real films have rarer and deeper traps, and other defects, than a few small cells do.", "film_alone": {"atoms_in_a_cell": {"Al": 48, "N": 16, "O": 48}, "density_g_per_cm3": 3.19, "r²SCAN_permittivity_at_Γ_as_a_median_of_three_cells": {"static": 8.93, "optical": 3.19}, "gap_at_Γ_eV": {"r²SCAN": 3.8, "r²SCAN+rVV10": 3.74, "PBEsol": 3.14, "HSE06": 4.7, "DD-PBE0": 5.99}}, "definitions": "A cell's barrier is the highest top on the lowest chain of hops found that takes the guest from its lowest site to a site at least 10 Å away, and counts from the lowest site. The search, in r²SCAN, pulled the guest from the low sites in many directions, ran elastic bands between some of them, converged the saddles that mattered, and relaxed to both sides of each. The other methods were run only at the first site and r²SCAN's one or two highest tops, so they can miss their own highest. It's that atom's own barrier, with no field and no other defect. The charge is the whole cell's, and the barrier has no correction for its images. The film's strain energy is that of its atoms as they stand, with the guest taken away, over the untouched film. Its lasting change compares the last site with the first, each emptied and relaxed. Two of the film's atoms count as bonded up to 0.33 Å over their covalent radii's sum, unless both are Si, Ge, B or P and they share two or more N, O or C neighbours. A bond is listed as broken or made only if their distance also changes by over 0.5 Å, and a metal's contacts with metals, Si or Ge aren't listed.", "this_charge's_mean_energy_over_the_stablest_at_mid-gap_eV": {"r²SCAN": 0.0, "HSE06": 0.19}, "mean_barrier_eV": {"r²SCAN": 3.68, "r²SCAN+rVV10": 3.66, "PBEsol": 3.38, "HSE06": 3.67, "DD-PBE0": 3.71}, "methods_spread_percent_of_r²SCAN's": 9, "methods_agree_on_the_cells'_order": true, "rates": {"about": "log₁₀ of the rate a second of such a move, from each method's mean barrier, with an assumed prefactor of 10¹³ a second, no field, and the film and the charge unchanged. An error of 0.2 eV is 1.5 powers of ten at 400 °C.", "100 °C": {"r²SCAN": -36.7, "r²SCAN+rVV10": -36.4, "PBEsol": -32.7, "HSE06": -36.6, "DD-PBE0": -37.1, "r²SCAN's_slowest_and_fastest_cells": [-40.5, -32.8]}, "400 °C": {"r²SCAN": -14.6, "r²SCAN+rVV10": -14.4, "PBEsol": -12.3, "HSE06": -14.5, "DD-PBE0": -14.8, "r²SCAN's_slowest_and_fastest_cells": [-16.6, -12.4]}}, "by_cell": {"cell 1": {"search": "4 paths that a learned potential proposed, 268 pulls and 14 bands met 79 sites and 21 converged saddles, in 8,672 force calls, of which the last 5,174 gained little or nothing.", "barrier_eV": {"r²SCAN": 3.39, "r²SCAN+rVV10": 3.34, "PBEsol": 3.03, "HSE06": 3.41, "DD-PBE0": 3.45}, "r²SCAN": {"lowest_site": {"film's_bonds_changed": {"broken": {"Al–N": 2, "Al–O": 3}, "made": {"Al–O": 4, "Al–N": 1}}, "neighbours_Å": "O 2.20, N 2.31, O 2.62, Al 2.91", "guest's_Bader_charge_e": 0.56, "cell's_moment_μB": 0, "highest_filled_level": {"over_the_film's_valence_edge_eV": 1.49, "share_on_the_guest": 0.44}, "film's_strain_energy_eV": 2.31, "atoms_within_3.6_Å_of_the_guest_xyz": "O 0.66 -2.02 -0.58; N -0.70 1.60 -1.51; O -0.44 0.05 2.58; Al -0.97 -2.66 -0.47; Al 2.88 0.41 -0.08; Al 0.87 2.52 -1.25; Al -2.12 2.05 -0.50; O -1.67 2.19 1.22; N 2.35 0.96 1.67; N -1.74 -2.43 1.29; Al -2.00 0.92 2.40; O 0.76 3.17 0.45; Al 1.91 -2.01 -1.79; N -1.81 -2.01 -2.05; Al -0.69 -1.81 2.81; Al 1.06 0.97 3.14; O 3.12 -0.92 -1.21; N 2.66 2.03 -0.94"}, "highest_top": {"distance_from_the_lowest_site_Å": 8.1, "film's_bonds_changed_since_then": {"broken": {"Al–O": 6, "Al–N": 1}, "made": {"Al–N": 2, "Al–O": 4}}, "neighbours_Å": "O 2.16, O 2.26, O 2.29, Al 2.81", "guest's_Bader_charge_e": 0.59, "cell's_moment_μB": 0, "highest_filled_level": {"over_the_film's_valence_edge_eV": 1.3, "share_on_the_guest": 0.46}, "lowest_empty_level": {"over_the_film's_valence_edge_eV": 2.94, "share_on_the_guest": 0.36}, "film's_strain_energy_eV": 3.41, "atoms_within_3.6_Å_of_the_guest_xyz": "O 1.15 0.45 1.78; O 1.47 0.89 -1.47; O -1.98 -0.37 1.09; Al 0.08 0.88 -2.58; Al -1.56 1.23 1.90; Al -1.11 -1.90 -1.76; O -0.22 -0.82 -2.80; Al 2.70 0.84 0.92; O -1.17 -2.75 -0.16; O 3.08 -0.61 0.09; Al -1.79 -2.20 1.46; O -1.57 1.66 -2.30; N -0.23 2.67 1.88; O -0.41 -1.88 2.66; Al 2.69 -0.35 -1.92; Al -3.29 -0.75 -0.08; Al 0.75 3.31 0.35; Al 0.83 -0.50 3.33; N -2.81 -1.01 -1.82; O 0.20 3.23 -1.33; O -0.97 0.43 3.41"}, "hops": [{"top_eV": 1.43, "neighbours_at_the_top_Å": "N 2.25, O 2.26, O 2.41, Al 2.65", "next_site_eV": 0.84, "neighbours_there_Å": "N 2.21, O 2.27, Al 2.63", "guest_moves_Å": 2.7, "film's_largest_move_Å": 1.1, "lesser_sites_passed": 1}, {"top_eV": 1.26, "neighbours_at_the_top_Å": "O 2.23, O 2.37, O 2.49, Al 2.80, Al 2.87", "next_site_eV": 0.48, "neighbours_there_Å": "O 2.21, O 2.23, O 2.69, Al 2.92, Al 2.92", "guest_moves_Å": 1.9, "film's_largest_move_Å": 0.8, "lesser_sites_passed": 1}, {"top_eV": 1.34, "neighbours_at_the_top_Å": "O 2.18, O 2.60, O 2.62, O 2.67, Al 2.86, Al 2.93, Al 2.94", "next_site_eV": 1.09, "neighbours_there_Å": "O 2.16, O 2.48, O 2.67, Al 2.86, Al 2.93, Al 2.95", "guest_moves_Å": 0.2, "film's_largest_move_Å": 0.9}, {"top_eV": 2.75, "neighbours_at_the_top_Å": "O 2.26, O 2.29, Al 2.69, O 2.71, Al 2.82", "next_site_eV": 1.96, "neighbours_there_Å": "O 2.21, O 2.32, O 2.46, O 2.48, Al 2.64, Al 2.70, Al 3.02", "guest_moves_Å": 2.7, "film's_largest_move_Å": 1.4, "lesser_sites_passed": 1}, {"top_eV": 3.39, "neighbours_at_the_top_Å": "O 2.16, O 2.26, O 2.29, Al 2.81", "next_site_eV": 1.87, "neighbours_there_Å": "O 2.37, O 2.39, O 2.53, O 2.53, O 2.54, Al 2.59", "guest_moves_Å": 2.7, "film's_largest_move_Å": 0.9}, {"top_eV": 2.56, "neighbours_at_the_top_Å": "O 2.26, O 2.29, O 2.49, O 2.69, O 2.72", "next_site_eV": 2.5, "neighbours_there_Å": "O 2.23, O 2.31, O 2.51, O 2.61, Al 3.22", "guest_moves_Å": 1.3, "film's_largest_move_Å": 0.8, "lesser_sites_passed": 1}], "film's_bonds_changed_at_the_end": {"broken": {"Al–O": 4, "Al–N": 1}, "made": {"Al–N": 2, "Al–O": 3}}, "lasting_change_in_the_film_eV": -1.09}}, "cell 2": {"search": "5 paths that a learned potential proposed, 239 pulls and 11 bands met 110 sites and 26 converged saddles, in 9,152 force calls, of which the last 4,791 gained little or nothing.", "barrier_eV": {"r²SCAN": 3.96, "r²SCAN+rVV10": 3.97, "PBEsol": 3.73, "HSE06": 3.94, "DD-PBE0": 3.96}, "r²SCAN": {"lowest_site": {"film's_bonds_changed": {"broken": {"Al–O": 6, "Al–N": 1}, "made": {"Al–O": 6}}, "neighbours_Å": "O 2.23, N 2.42, O 2.60, Al 2.79", "guest's_Bader_charge_e": 0.55, "cell's_moment_μB": 0, "highest_filled_level": {"over_the_film's_valence_edge_eV": 0.99, "share_on_the_guest": 0.4}, "lowest_empty_level": {"over_the_film's_valence_edge_eV": 3.33, "share_on_the_guest": 0.32}, "film's_strain_energy_eV": 2.58, "atoms_within_3.6_Å_of_the_guest_xyz": "O -1.93 -0.79 0.78; N 1.07 -1.55 -1.51; O 1.35 2.22 0.10; Al 1.43 -1.06 2.15; Al 0.77 -0.16 -2.78; N 0.44 1.65 -2.45; O -1.06 2.45 1.56; Al -1.75 -0.69 2.54; Al 2.51 1.57 1.26; Al -0.13 -2.93 -1.33; O 1.25 1.67 2.52; O -0.11 -0.86 3.20; Al -1.18 2.44 -1.96; Al -2.80 -1.84 -0.39; N 3.05 -0.17 1.44; Al 1.91 2.38 -1.60; O -1.75 -2.30 -1.87; Al 0.15 3.40 0.67"}, "highest_top": {"distance_from_the_lowest_site_Å": 5.1, "film's_bonds_changed_since_then": {"broken": {"Al–O": 9}, "made": {"Al–O": 8, "Al–N": 1}}, "neighbours_Å": "O 2.19, O 2.51, Al 2.56, N 2.65, O 2.65, Al 2.73, Al 2.85", "guest's_Bader_charge_e": 0.52, "cell's_moment_μB": 0, "highest_filled_level": {"over_the_film's_valence_edge_eV": 0.53, "share_on_the_guest": 0.31}, "lowest_empty_level": {"over_the_film's_valence_edge_eV": 2.67, "share_on_the_guest": 0.42}, "film's_strain_energy_eV": 5.34, "atoms_within_3.6_Å_of_the_guest_xyz": "O -2.06 0.35 -0.68; O 0.01 0.55 -2.45; Al -0.49 2.51 0.19; N 2.37 0.78 -0.87; O 1.73 -1.61 1.21; Al 0.03 -2.46 1.17; O -1.72 -2.04 0.78; Al 2.61 -1.09 -0.32; Al -1.58 1.28 -2.07; Al 2.20 1.92 0.69; O -0.83 1.19 2.72; Al -2.84 -1.20 -0.42; N 2.09 1.02 2.32; O -0.93 2.82 -1.57; O 0.32 -3.33 -0.34; Al 1.59 1.57 -2.55; O -0.70 -1.91 -2.74; N 0.86 3.14 1.14; Al 0.64 2.08 2.77"}, "hops": [{"top_eV": 3.52, "neighbours_at_the_top_Å": "O 2.19, N 2.20, O 2.61, O 2.62, Al 2.94, Al 3.04", "next_site_eV": 2.23, "neighbours_there_Å": "O 2.21, O 2.27, O 2.29, Al 2.67", "guest_moves_Å": 4.3, "film's_largest_move_Å": 1.8, "lesser_sites_passed": 6}, {"top_eV": 3.96, "neighbours_at_the_top_Å": "O 2.19, O 2.51, Al 2.56, N 2.65, O 2.65, Al 2.73, Al 2.85", "next_site_eV": 2.85, "neighbours_there_Å": "O 2.33, N 2.44, O 2.45, O 2.50, O 2.52, Al 2.60, Al 2.70, Al 2.77", "guest_moves_Å": 2.0, "film's_largest_move_Å": 1.3}, {"top_eV": 3.27, "neighbours_at_the_top_Å": "O 2.26, O 2.32, Al 2.52, N 2.56, O 2.68, O 2.68, O 2.73, Al 2.80", "next_site_eV": 1.07, "neighbours_there_Å": "O 2.28, O 2.36, O 2.65, Al 2.68, N 2.72, Al 2.79, Al 2.98", "guest_moves_Å": 2.2, "film's_largest_move_Å": 1.9}, {"top_eV": 3.32, "neighbours_at_the_top_Å": "O 2.05, O 2.27, O 2.36, Al 2.59, Al 3.01", "next_site_eV": 0.51, "neighbours_there_Å": "O 2.19, O 2.44, N 2.44, O 2.62, Al 2.82", "guest_moves_Å": 0.6, "film's_largest_move_Å": 2.4, "lesser_sites_passed": 3}, {"top_eV": 2.34, "neighbours_at_the_top_Å": "N 2.26, O 2.51, O 2.54, Al 2.59, O 2.67", "next_site_eV": 1.6, "neighbours_there_Å": "N 2.25, O 2.34, O 2.58, Al 2.61", "guest_moves_Å": 2.0, "film's_largest_move_Å": 1.3, "lesser_sites_passed": 4}, {"top_eV": 3.95, "neighbours_at_the_top_Å": "O 2.12, O 2.50, O 2.56, Al 2.57, O 2.70, Al 2.85", "next_site_eV": 1.34, "neighbours_there_Å": "O 2.23, O 2.46, O 2.53, N 2.56, Al 2.68, Al 3.02", "guest_moves_Å": 3.9, "film's_largest_move_Å": 1.2, "lesser_sites_passed": 1}], "film's_bonds_changed_at_the_end": {"broken": {"Al–O": 5}, "made": {"Al–O": 5, "Al–N": 1}}, "lasting_change_in_the_film_eV": -0.92}}}, "run_times": ["further relaxations at one charge, in r²SCAN at the searches' cutoff, in our DFT code, 2 runs (113 atoms): 76 to 96 s each on one H100.", "a stretch of the search for hops, in r²SCAN at the searches' cutoff, in our DFT code, 4 runs (113 atoms): 303 to 564 s each on one H100.", "searches for saddles and their ends with a learned potential, and not DFT, 4 runs (113 atoms): 310 to 494 s each on one shared H100.", "saddles from proposed paths, in r²SCAN at the searches' cutoff, in our DFT code, 2 runs (113 atoms): 69 to 103 s each on one H100.", "bands that could complete a lower chain, in r²SCAN at the searches' cutoff, in our DFT code (113 atoms): 58 s on one H100.", "single points in r²SCAN, with the search for lower states, in our DFT code, 8 runs (112 to 113 atoms): 47 to 628 s each on 8 vCPUs (AMD EPYC 9755).", "single points in r²SCAN, then r²SCAN+rVV10, then PBEsol, with the search for lower states, in our DFT code, 5 runs (113 atoms): 98 to 262 s each on 8 vCPUs (AMD EPYC 9755).", "single points in HSE06, then DD-PBE0, with the search for lower states, in our DFT code, 5 runs (113 atoms): 24 to 52 s each on one H100.", "relaxations of the film with the guest taken out, in r²SCAN at the searches' cutoff, in our DFT code, 2 runs (112 atoms): 227 to 239 s each on 4 vCPUs (AMD EPYC 9755)."]}